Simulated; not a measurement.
{"formula": "ScIr2Al", "space_group": "P4/mmm", "property": "Bader charges", "method": {"name": "r²SCAN, with Bader's analysis of the density", "program": "our DFT code", "known_error": "In our tests on over 100 crystals, our DFT code's and VASP's mean charges of an element differed by 0.01 e in the median, and by about 0.3 e at most, in perchlorates, where our DFT code's match a calculation with all the electrons."}, "notes": ["A Bader charge is not an oxidation state: in a salt it's usually smaller, and in an alloy it also counts how the atoms share the space.", "Our own script averages the atoms' charges, and gives any maximum of the density on a bond between two like atoms of a non-metal or metalloid to those atoms.", "Electrons between the atoms, as in an electride, count as an atom's unless the density has a maximum there.", "The values leave out spin–orbit coupling."], "structure": {"cell": {"a": 4.346, "c": 3.155}, "sites": [["Sc", "1a", 0, 0, 0], ["Ir", "2e", 0, 0.5, 0.5], ["Al", "1c", 0.5, 0.5, 0]], "relaxed_in": "r²SCAN", "starting_structure": "a calculated one from the Open Quantum Materials Database"}, "values": {"mean_charges_e": {"Sc": 1.61, "Ir": -1.86, "Al": 2.11}, "mean_basin_volumes_Å3": {"Sc": 8.7, "Ir": 22.9, "Al": 5.2}}, "ground_state": {"method": "r²SCAN", "program": "our DFT code", "energy_above_hull_meV_per_atom": 21, "magnetic_order": "none"}, "notes_on_the_results": {"notes": ["The remaining notes are on the crystal's structure and ground state.", "The crystal lies 21 meV per atom above another structure of this formula, one from the Materials Project in space group Fm-3m."]}, "run_times": {"this_property": ["Our DFT code, r²SCAN single point with Bader charges (4 atoms, 3,388 k-points): 18 s on 4 vCPUs (Intel Xeon)."]}}